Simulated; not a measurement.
{"formula": "LaMg2In3", "space_group": "P6_3/mmc", "property": "relaxed structure and formation energy", "method": {"name": "r²SCAN", "program": "dft", "known_error": "On alloys and other crystals with few anions or none in our tests, it missed measured formation enthalpies by 0.05 eV per atom and volumes by 1.5% on average. Its competing phases and elements may have used any of our builds. Put on one zero, their energies agreed within 0.13 meV per atom in nine of ten, but about one magnetic run in fifty ended in another state."}, "notes": ["The hull is built from a list of measured and predicted phases of these elements, in the same method. Most of those were relaxed by a learned potential and then loosely by DFT, which in a few left the potential's cell as it was.", "The states at the Fermi level are averaged over about 0.1 eV.", "A label such as In1 counts that element's sites, in the structure's order.", "The formation energy is relative to double hcp La, hcp Mg and tetragonal In.", "Our list of phases has no other structure of this formula, so none was compared."], "values": {"formation_energy_eV_per_atom": -0.365, "energy_above_hull_meV_per_atom": 58, "cohesive_energy_eV_per_atom": 2.79, "band_gap_eV": 0.0, "states_at_fermi_level_per_eV_per_atom": 0.49, "unenhanced_sommerfeld_coefficient_mJ_per_K2_per_mol_of_atoms": 1.15, "density_g_per_cm3": 5.7, "volume_Å3_per_atom": 25.85, "magnetic_order": "none", "dimensions_of_bonding": 3, "is_polar": false, "nearest_neighbours_Å": {"Mg–In": 2.94, "La–In": 3.34}, "neighbours": {"La": "8 In (6 at 3.34 and 2 at 3.57 Å) and 6 Mg at 3.66 Å", "Mg": "7 In (3 at 2.94, 3 at 3.18 and 1 at 3.22 Å) and 3 La at 3.66 Å", "In1": "6 Mg at 3.18 Å, 6 In at 3.45 Å and 2 La at 3.57 Å", "In2": "4 Mg (3 at 2.94 and 1 at 3.22 Å), 3 La at 3.34 Å and 4 In (1 at 3.36 and 3 at 3.45 Å)"}, "shortest_distances_of_other_pairs_Å": {"Mg–Mg": 3.93}, "lowest_mixture_of_other_formulas": [{"formula": "LaMg2In2", "space_group": "I4/mmm", "share_of_atoms": 0.417, "formation_energy_eV_per_atom": -0.46, "structure_is_from": "OQMD"}, {"formula": "LaIn3", "space_group": "P6_3/mmc", "share_of_atoms": 0.333, "formation_energy_eV_per_atom": -0.598, "structure_is_by_analogy": true}, {"formula": "Mg2In", "space_group": "P-62m", "share_of_atoms": 0.25, "formation_energy_eV_per_atom": -0.13, "structure_is_from": "the Materials Project"}], "energy_above_that_mixture_meV_per_atom": 58}, "structure": {"cell": {"a": 5.008, "c": 14.277}, "sites": [["La", "2b", 0, 0, 0.25], ["Mg", "4f", "1/3", "2/3", 0.0934], ["In", "2a", 0, 0, 0], ["In", "4f", "1/3", "2/3", 0.6324]], "relaxed_in": "r²SCAN", "before_relaxation": {"source": "a calculated one from the Alexandria database", "space_group": "P6_3/mmc", "cell": {"a": 5.154, "c": 13.619}, "sites": [["La", "2b", 0, 0, 0.25], ["Mg", "4f", "1/3", "2/3", 0.1063], ["In", "2a", 0, 0, 0], ["In", "4f", "1/3", "2/3", 0.6335]]}}, "notes_on_the_results": {"notes": ["DFT reaches this structure both by itself and after a learned potential has taken the relaxation's first steps. No distortion of lower symmetry was looked for, except any that an order of spins or orbitals brings, so the crystal may be unstable against one.", "No lower state came from starting with parallel or opposed spins."]}, "run_times": {"relaxation_and_ground_state": ["The learned potential PET-MAD, first guess at the structure, which DFT may not use (12 atoms): 21 s on 4 vCPUs (AMD EPYC).", "r²SCAN single point, 9 runs (12 atoms): from 8 s (147 k-points, light settings) to 24 s (50 k-points, spin-polarised) on 4 vCPUs (AMD EPYC), summing to 2.3 min.", "r²SCAN single point, 3 runs (24 atoms, spin-polarised, light settings): from 15 s to 18 s (both of those: 72 k-points) on 16 vCPUs (AMD EPYC), summing to 48 s.", "r²SCAN relaxation, 2 runs (12 atoms, 192 k-points): 8 s (6 steps) and 11 s (10 steps) on 16 vCPUs (AMD EPYC).", "r²SCAN relaxation (12 atoms, 54 k-points, 4 steps): 16 s on 4 vCPUs (AMD EPYC).", "r²SCAN single point with band energies (12 atoms, 192 k-points, bands at 87 k-points): 11 s on 16 vCPUs (AMD EPYC).", "Together these used 32 vCPU-minutes."]}}